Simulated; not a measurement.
{"formula": "BaYTl2", "space_group": "P4/mmm", "property": "plasma frequency and Fermi velocity", "method": {"name": "r²SCAN", "program": "The DFT code and BoltzTraP2 26.3.1", "known_error": "In our tests on 28 metals, its plasma frequencies missed the measured ones by 13% in the median and were mostly too high, most of all in the magnets Fe and FeSn, at 1.7 and 2.6 times the measured."}, "notes": ["BoltzTraP2 interpolated the bands from 1001 irreducible k-points. The sums over the Fermi surface are at 300 K, without spin–orbit coupling. The plasma frequency is Drude's, unscreened. All electrons are taken to have one mean free path λ, which isn't calculated. Correlations that make electrons heavier are left out."], "values": {"plasma_frequency_eV": 4.32, "rms_fermi_velocity_1e5_m_per_s": 6.12, "resistivity_times_mean_free_path_1e-16_ohm_m2": 17.3, "lowest_plasma_frequency_eV": 2.96, "highest_plasma_frequency_eV": 4.86, "resistivity_times_mean_free_path_along_best_axis_1e-16_ohm_m2": 13.8, "resistivity_times_mean_free_path_along_worst_axis_1e-16_ohm_m2": 34.2}, "structure": {"cell": {"a": 3.986, "c": 8.113}, "sites": [["Ba", "1a", 0, 0, 0], ["Y", "1b", 0, 0, 0.5], ["Tl", "2h", 0.5, 0.5, 0.2923]], "relaxed_in": "r²SCAN", "starting_structure": "a calculated one from the Alexandria database"}, "ground_state": {"method": "r²SCAN", "program": "dft", "energy_above_hull_meV_per_atom": 17, "magnetic_order": "none"}, "notes_on_the_results": {"notes": ["The plasma frequency is 4.86 eV in the ab plane and 2.96 along c, with a root mean square of 4.32. On their own k-mesh, these sums have 0.61 states per eV and atom at the Fermi level.", "The resistivity times λ is 13.8 × 10⁻¹⁶ Ω m² in the ab plane and 34.2 along c, with a harmonic mean of 17.3."]}, "run_times": {"this_property": ["r²SCAN single point with band energies, 6 runs (4 atoms, 384 k-points): from 10 s (bands at 65 k-points) to 19 s (bands at 320 k-points) on 4 vCPUs (Intel Xeon), summing to 89 s.", "r²SCAN single point with band energies (4 atoms, 384 k-points, bands at 1,001 k-points): 14 s on 16 vCPUs (Intel Xeon).", "BoltzTraP2, band interpolation and Boltzmann transport, 4 runs (4 atoms, 5 bands): from 8 s (65 irreducible k-points) to 13 s (1,001 irreducible k-points) on 4 vCPUs (Intel Xeon), summing to 40 s.", "Together these used 12 vCPU-minutes."]}}